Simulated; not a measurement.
{"formula": "AgCu3F7", "space_group": "C2/m", "property": "magnetic ordering temperature, exchange couplings and magnons", "method": {"name": "r²SCAN+U (U = 3 eV on Cu) fit to collinear orders' energies, with a classical Monte Carlo", "program": "The DFT code and UppASD 6.0.2", "known_error": "Our tests had too few crystals with such spins to give its error."}, "notes": ["The couplings are from the energies of collinear orders, with the relaxed crystal held. 25 runs were made, in cells of up to 22 atoms. The k-meshes have 36 to 75 points.", "The Curie–Weiss temperature is much rougher than an ordering temperature, and can have the wrong sign where couplings compete.", "With the same couplings, quantum spins S would have mean-field and Curie–Weiss temperatures (S + 1)/S times as large as these classical ones.", "With a U the couplings and magnons may still be too strong. Classical spins order too low, which can hide that in the temperature.", "An element's sites are numbered as they come in the structure.", "The remaining notes are on the crystal's structure and ground state.", "In our tests on five chlorides and bromides, the gap in r²SCAN with a U was up to 1.5 eV too narrow. We have tested no fluoride, whose gap may be several eV too narrow.", "r²SCAN+U can choose the wrong magnetic order, or give one to a crystal that really has none.", "Where Cu is beyond divalent, the gap and the moments can be false: r²SCAN with a U gave both to LaCuO₃, whose films are paramagnetic metals (Wang et al., arXiv:2504.07369, 2025)."], "caution": "Some of these results are doubtful; see the notes after them.", "values": {"neel_temperature_K": null}, "structure": {"cell": {"a": 7.627, "b": 7.11, "c": 5.456, "beta": 113.99}, "sites": [["Ag", "2a", 0, 0, 0], ["Cu", "2b", 0, 0.5, 0], ["Cu", "4h", 0, 0.2789, 0.5], ["F", "2c", 0, 0, 0.5], ["F", "4i", 0.341, 0, 0.2663], ["F", "8j", 0.1193, 0.3, 0.2547]], "relaxed_in": "r²SCAN+U (U = 3 eV on Cu)", "starting_structure": "a calculated one from the Alexandria database"}, "ground_state": {"method": "r²SCAN+U", "program": "dft", "energy_above_hull_meV_per_atom": 73, "magnetic_order": "antiferromagnetic"}, "notes_on_the_results": {"notes": ["Without a U, this fit gave KCuF₃ five times its measured temperature, so with spins on Cu none of the figures below is given as a value.", "They are fitted to E = −Σ J e·e over pairs of unit vectors, so a positive J favours parallel spins. There are 16 couplings, out to 6.7 Å, which take in those of longer bonds. Of the couplings, 2 are too small to tell from none, and taken as none. The fit has no separate term for one bond within that reach, at 6.31 Å, so its coupling is either missing or taken in by others. The fit misses the energies by 0.00 meV per spin, where those energies span 6.8 meV per spin. The spins are Cu1 1.0 and Cu2 1.0 μB, by the orders' net moments.", "The chief couplings in meV, each with the first atom's number of such neighbours and how their spins lie: Cu2–Cu2 +1.2 (1 at 3.14 Å, parallel), +0.04 (2 at 3.84 Å, half opposed), −8.3 (1 at 3.97 Å, opposed), −0.02 (4 at 5.21 Å, half opposed), +0.01 (2 at 5.46 Å, parallel), −0.07 (2 at 6.30 Å, parallel), +0.01 (4 at 6.33 Å, half opposed), −0.02 (2 at 6.74 Å, opposed); Cu1–Cu2 −0.22 (4 at 3.15 Å, opposed), +0.11 (4 at 4.18 Å, half opposed), +0.01 (4 at 5.86 Å, half opposed), −0.01 (4 at 6.17 Å, parallel); Cu1–Cu1 +0.01 (4 at 5.21 Å, half opposed), −0.04 (4 at 6.33 Å, half opposed).", "All of one atom's couplings add up to: Cu1 +0.83, Cu2 +9.86 meV. In such a sum each counts as positive where it favours this order. In the model, parallel spins lie 6.0 meV per spin above this order, with the structure held.", "This order isn't quite stable in the model, but cooling it in UppASD finds nothing that is lower by a thousandth of its energy.", "In a classical Monte Carlo (UppASD) it orders at 3.2 K, against 37 K in mean field. Many other orders have almost the same energy, and the order in which the simulated sample began may only be frozen in, so the Monte Carlo's figure is an upper bound. The Curie–Weiss temperature is −20 K for these classical spins.", "Magnons, by UppASD's linear spin-wave theory without anisotropy: their band is 16 meV wide, and long waves travel at 2.1 km/s in the fastest direction. The long waves' speed in the slowest direction couldn't be settled."]}, "run_times": {"this_property": ["r²SCAN+U single point, 16 runs (22 atoms, spin-polarised): from 10 s (45 k-points) to 22 s (48 k-points) on 16 vCPUs (AMD EPYC), summing to 4.0 min.", "r²SCAN+U single point, 9 runs (spin-polarised): from 15 s (11 atoms, 75 k-points) to 46 s (22 atoms, 36 k-points) on 4 vCPUs (AMD EPYC), summing to 4.2 min.", "UppASD, classical Heisenberg Monte Carlo temperature scan with the model's ground state and spin waves (6 spins and 76 couplings per cell, supercells of some thousands of spins): 23 s on 16 vCPUs (AMD EPYC).", "Together these used 88 vCPU-minutes."]}}